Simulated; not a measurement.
{"formula": "PbReO4Cl", "space_group": "C2/m", "property": "relaxed structure and formation energy", "method": {"name": "r²SCAN+rVV10", "program": "dft"}, "notes": ["A learned potential took the relaxation's first steps, and DFT finished it. No distortion of lower symmetry was looked for, except any that an order of spins or orbitals brings, so the crystal may be unstable against one.", "The values with spin–orbit coupling rest on a further run, with no atom moved. All the others leave it out. In our tests on four compounds of Pb, formation energies lay 0.12 eV per atom below measured enthalpies on average without the coupling, and 0.03 below with it.", "The hull is built from a list of measured and predicted phases of these elements, in the same method. Most of those were relaxed by a learned potential and then loosely by DFT, which in a few left the potential's cell as it was.", "In our tests the cohesive energies of 22 transition metals missed by 0.4 eV per atom on average, and a compound carries its elements' errors in proportion.", "Without spin–orbit coupling, which lowers free atoms of Tl, Pb, Bi and Po, the cohesive energy is too high.", "A label such as O1 counts that element's sites, in the structure's order.", "The formation energy is relative to fcc Pb, hcp Re, O₂ molecules and Cl₂ molecules.", "The gap in r²SCAN+rVV10 is typically 20 to 30% too narrow, by our tests.", "With spin–orbit coupling a gap in r²SCAN+rVV10 is usually too narrow, so it needn't be nearer the real one than the gap without."], "values": {"formation_energy_eV_per_atom": -1.651, "energy_above_hull_meV_per_atom": 54, "cohesive_energy_eV_per_atom": 5.05, "band_gap_eV": 3.31, "gap_is_direct": false, "least_direct_gap_eV": 3.35, "density_g_per_cm3": 5.6, "volume_Å3_per_atom": 20.89, "magnetic_order": "none", "formation_energy_with_spin_orbit_eV_per_atom": -1.593, "band_gap_with_spin_orbit_eV": 3.11, "least_direct_gap_with_spin_orbit_eV": 3.15, "dimensions_of_bonding": 3, "is_polar": false, "nearest_neighbours_Å": {"Re–O": 1.72, "Pb–O": 2.53, "Pb–Cl": 2.71}, "neighbours": {"Pb": "6 O at 2.53 to 3.02 Å and 2 Cl at 2.71 and 2.82 Å [PbO₆Cl₂ triangular dodecahedron]", "Re": "4 O (2 at 1.72 and 2 at 1.74 Å) [ReO₄ tetrahedron]", "O1": "1 Re at 1.72 Å and 1 Pb at 2.59 Å (Re–O–Pb 176°)", "O2": "1 Re at 1.72 Å and 1 Pb at 2.83 Å (Re–O–Pb 175°)", "O3": "1 Re at 1.74 Å and 2 Pb at 2.53 and 3.02 Å", "Cl": "2 Pb at 2.71 and 2.82 Å (98° apart)"}, "shortest_distances_of_other_pairs_Å": {"Pb–Re": 3.71}, "lowest_mixture_of_other_formulas": [{"formula": "PbRe2O8", "space_group": "P31m", "share_of_atoms": 0.786, "formation_energy_eV_per_atom": -1.754, "structure_is_from": "the Materials Project"}, {"formula": "PbCl2", "space_group": "Pnma", "share_of_atoms": 0.214, "formation_energy_eV_per_atom": -1.464, "structure_is_from": "the Materials Project"}], "energy_above_that_mixture_meV_per_atom": 41}, "measured": ["Measured on RePbClO4 (Pmn21): volume 17.10 Å³/atom (173 K, diffraction)."], "structure": {"cell": {"a": 10.901, "b": 7.76, "c": 7.258, "beta": 107.74}, "sites": [["Pb", "4i", 0.2003, 0, 0.1154], ["Re", "4i", 0.364, 0, 0.7355], ["O", "4i", 0.3054, 0, 0.487], ["O", "4i", 0.4707, 0, 0.1954], ["O", "8j", 0.1914, 0.3204, 0.1707], ["Cl", "4i", 0.0072, 0, 0.7535]], "relaxed_in": "r²SCAN+rVV10", "before_relaxation": {"source": "a calculated one from the Alexandria database", "space_group": "C2/m", "cell": {"a": 11.187, "b": 7.96, "c": 7.557, "beta": 107.81}, "sites": [["Pb", "4i", 0.1963, 0, 0.1272], ["Re", "4i", 0.3606, 0, 0.7338], ["O", "4i", 0.2941, 0, 0.492], ["O", "4i", 0.4765, 0, 0.2118], ["O", "8j", 0.1882, 0.3209, 0.1691], ["Cl", "4i", 0.0146, 0, 0.7694]]}}, "notes_on_the_results": {"notes": ["Through its 6 O and 2 Cl, Pb shares edges with 3 Pb and 1 Re, and corners with 4 Re. Through its 4 O, Re shares an edge with 1 Pb, and corners with 4 Pb.", "The crystal lies 54 meV per atom above another structure of this formula, a measured one (COD 2208194) in space group Pmn2_1. That structure has a formation energy of −1.705 eV per atom and 16.6 Å³ per atom, and is listed with 14 atoms in its primitive cell. On its own mesh of k-points, that structure's gap is 3.6 eV in r²SCAN+rVV10.", "No moments survive from a start with parallel spins.", "The band gap is indirect, from Γ to the zone-boundary point k = (1, 0, 0). The least direct gap lies at the zone-boundary point k = (1, 0, 0). Here k is in the reciprocal axes of the conventional cell."], "on_the_method": {"known_error": "On compounds with a large volume per atom in our tests, it missed measured formation enthalpies by 0.06 eV per atom and volumes by 1.7% on average. Its competing phases and elements may have used any of our builds. Put on one zero, their energies agreed within 0.13 meV per atom in nine of ten, but about one magnetic run in fifty ended in another state."}}, "run_times": {"relaxation_and_ground_state": ["The learned potential PET-MAD, first guess at the structure, which DFT may not use (14 atoms): 18 s on 4 vCPUs (AMD EPYC).", "r²SCAN+rVV10 single point, 2 runs (14 atoms): 8 s (24 k-points) and 21 s (30 k-points, spin-polarised) on 4 vCPUs (Intel Xeon).", "r²SCAN+rVV10 relaxation, 2 runs (14 atoms): 10 s (30 k-points, 9 steps) and 12 s (144 k-points, 2 steps) on 16 vCPUs (Intel Xeon).", "r²SCAN+rVV10 single point with band energies (14 atoms, 30 k-points, bands at 75 k-points): 8 s on 16 vCPUs (Intel Xeon).", "r²SCAN+rVV10 single point with band energies (14 atoms, 30 k-points, bands at 21 k-points): 10 s on 4 vCPUs (Intel Xeon).", "r²SCAN+rVV10+SOC single point with band energies, 2 runs (14 atoms, 24 k-points): 15 s (with a search for the band edges over many further k-points) and 19 s (bands at 12 k-points) on 16 vCPUs (Intel Xeon).", "Together these used 21 vCPU-minutes."]}}